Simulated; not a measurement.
{"formula": "Ba2Cu2HfSe5", "space_group": "C2/m", "property": "Seebeck coefficient against doping and temperature", "of": {"carriers": "holes"}, "method": {"name": "Boltzmann equation at a constant relaxation time, on r²SCAN's bands with spin–orbit coupling and without rVV10", "program": "The DFT code and BoltzTraP2 26.3.1", "known_error": "In our tests on 18 doped crystals with gaps under 1 eV in r²SCAN, it missed 76 measured coefficients by 24 μV/K in the median, and nine in ten by under 100."}, "notes": ["BoltzTraP2 interpolated the bands from 227 k-points that symmetry leaves distinct, and misses further points near the edges by about 1 meV.", "The undoped values hang on the gap, and the coefficient above all on the assumption that electrons and holes have the same relaxation time.", "Each mass is that of one parabolic band with as many holes and the same conductivity or Seebeck coefficient. Those are of the holes alone, and count the undoped crystal's own among them.", "The values without an axis are for grains of all orientations side by side. In so low a symmetry the axes are the conductivity's principal ones, which are found anew at each doping and temperature.", "While one sign of carrier conducts, the coefficient depends on how the relaxation time changes with energy, and not on its length. The second set of values has scattering in proportion to the density of states, which in doped crystals missed measurements by more, nearly always falling short, and sometimes had the wrong sign.", "Doping only moves the Fermi level in the static crystal's bands, which is crude at 10²¹ per cm³. Phonon drag and polarons are left out, and whether the crystal can be so doped or so heated isn't calculated.", "The remaining notes are on the crystal's structure and ground state.", "r²SCAN+rVV10 puts Cu's and Ag's filled d levels too high, so such a compound's gap is typically 0.6 to 1.1 eV too narrow, and can close."], "caution": "Some of these results are doubtful; see the notes after them.", "values": {"net_doping_per_cm3": [1e+18, 1e+19, 1e+20, 1e+21], "seebeck_coefficient_microvolt_per_K": {"300 K": [329, 237, 103, 53], "600 K": [-61, 118, 198, 93], "900 K": [-66, -28, 188, 126]}, "seebeck_coefficient_with_scattering_by_density_of_states_microvolt_per_K": {"300 K": [272, 166, 28, 12], "600 K": [-66, 53, 87, 24], "900 K": [-90, -70, 62, 38]}, "seebeck_coefficient_by_axis_microvolt_per_K": {"best conducting": {"300 K": [307, 225, 85, 60], "600 K": [-148, 32, 176, 98], "900 K": [-164, -133, 128, 127]}, "second": {"300 K": [334, 256, 132, 56], "600 K": [39, 211, 234, 101], "900 K": [114, 150, 259, 137]}, "third": {"300 K": [394, 249, 108, 24], "600 K": [201, 258, 184, 57], "900 K": [165, 181, 210, 90]}}, "conductivity_over_relaxation_time_1e18_per_ohm_m_s": {"300 K": [0.052, 0.42, 3.2, 22], "600 K": [0.55, 0.59, 2.8, 20], "900 K": [2.0, 1.9, 2.9, 18]}, "conductivity_over_relaxation_time_by_axis_1e18_per_ohm_m_s": {"best conducting": {"300 K": [0.09, 0.72, 4.8, 30], "600 K": [1.0, 0.99, 3.9, 27], "900 K": [3.9, 3.7, 4.2, 24]}, "second": {"300 K": [0.038, 0.31, 2.8, 25], "600 K": [0.42, 0.5, 2.9, 25], "900 K": [1.4, 1.4, 3.0, 24]}, "third": {"300 K": [0.027, 0.24, 2.0, 9.6], "600 K": [0.19, 0.28, 1.6, 8.6], "900 K": [0.58, 0.63, 1.4, 7.5]}}, "undoped_seebeck_coefficient_microvolt_per_K": {"300 K": -92, "600 K": -82, "900 K": -70}, "undoped_seebeck_coefficient_with_scattering_by_density_of_states_microvolt_per_K": {"300 K": -66, "600 K": -80, "900 K": -92}, "undoped_seebeck_coefficient_by_axis_microvolt_per_K": {"best conducting": {"300 K": -134, "600 K": -167, "900 K": -167}, "second": {"300 K": -135, "600 K": 15, "900 K": 110}, "third": {"300 K": 246, "600 K": 188, "900 K": 163}}, "undoped_conductivity_over_relaxation_time_1e18_per_ohm_m_s": {"300 K": 0.029, "600 K": 0.55, "900 K": 2.0}, "undoped_conductivity_over_relaxation_time_by_axis_1e18_per_ohm_m_s": {"best conducting": {"300 K": 0.054, "600 K": 1.1, "900 K": 4.0}, "second": {"300 K": 0.024, "600 K": 0.42, "900 K": 1.4}, "third": {"300 K": 0.0097, "600 K": 0.18, "900 K": 0.58}}, "undoped_carriers_of_each_sign_per_cm3": {"300 K": 2.7e+17, "600 K": 6.7e+18, "900 K": 2.9e+19}, "fermi_level_below_the_valence_band_top_eV": {"300 K": [-0.06, 0.0, 0.1, 0.29], "600 K": [-0.1, -0.06, 0.06, 0.27], "900 K": [-0.11, -0.1, 0.0, 0.24]}, "conductivity_mass_in_electron_masses": {"300 K": [0.64, 0.67, 0.88, 1.3], "600 K": [0.89, 0.9, 1.0, 1.4], "900 K": [1.1, 1.1, 1.2, 1.5]}, "seebeck_mass_in_electron_masses": {"300 K": [0.6, 0.62, 0.81, 1.8], "600 K": [0.89, 0.9, 1.1, 1.7], "900 K": [1.2, 1.2, 1.3, 1.6]}, "highest_power_factor_over_relaxation_time_1e10_W_per_m_K2_s": {"300 K": 6.1, "600 K": 18, "900 K": 30}, "doping_at_that_power_factor_per_cm3": {"300 K": 9e+20, "600 K": 8e+20, "900 K": 9e+20}, "seebeck_coefficient_at_that_power_factor_microvolt_per_K": {"300 K": 57, "600 K": 105, "900 K": 133}, "with_a_coefficient_of_at_least_100_microvolt_per_K": {"highest_power_factor_over_relaxation_time_1e10_W_per_m_K2_s": {"300 K": 3.5}, "doping_at_that_power_factor_per_cm3": {"300 K": 1e+20}, "seebeck_coefficient_at_that_power_factor_microvolt_per_K": {"300 K": 100}}, "gap_of_these_bands_eV": 0.2}, "structure": {"cell": {"a": 14.04, "b": 4.093, "c": 9.504, "beta": 115.76}, "sites": [["Ba", "4i", 0.1759, 0, 0.7024], ["Cu", "4i", 0.4499, 0, 0.7147], ["Hf", "2a", 0, 0, 0], ["Se", "2d", 0, 0.5, 0.5], ["Se", "4i", 0.1454, 0, 0.2996], ["Se", "4i", 0.3864, 0, 0.0511]], "relaxed_in": "r²SCAN+rVV10", "starting_structure": "a calculated one, made by putting other elements into a structure from the Materials Project or the Crystallography Open Database and relaxing it with the learned potential PET-OMat"}, "ground_state": {"method": "r²SCAN+rVV10", "program": "dft", "energy_above_hull_meV_per_atom": 0, "magnetic_order": "none"}, "notes_on_the_results": {"notes": ["The undoped crystal's own electrons and holes change the coefficient by 10 μV/K or more up to 10¹⁸ per cm³ at 300 K, up to 10¹⁹ at 600 K and up to 10²⁰ at 900 K, and the second set's often at heavier doping and lower temperature too. Those values, of which some even have their sign reversed, hang on the gap, and on giving electrons and holes the same relaxation time. r²SCAN usually makes a gap too narrow. HSE06 gives these bands a gap of 0.67 eV.", "The bands have a gap of 0.20 eV, against a gap of 0.23 eV without spin–orbit coupling.", "Within 0.3 eV of their top, the valence bands have maxima at Γ (one valley) and at Γ (one valley, 0.13 eV lower).", "The highest power factor is sought among the dopings of 10¹⁷ to 10²¹ per cm³ that give the coefficient the carriers' own sign, and leave the Fermi level within 0.5 eV of the gap. At 300 K its coefficient is under 100 μV/K in size, so the carriers' own conduction of heat would leave a poor thermoelectric."]}, "run_times": {"this_property": ["r²SCAN single point, 2 runs (10 atoms): 14 s (48 k-points) and 39 s (189 k-points) on 4 vCPUs (AMD EPYC).", "r²SCAN single point with band energies (10 atoms, 108 k-points, bands at 141 k-points): 28 s on 16 vCPUs (AMD EPYC).", "r²SCAN single point with band energies (10 atoms, 108 k-points, bands at 10 k-points): 16 s on 4 vCPUs (AMD EPYC).", "r²SCAN+SOC single point with band energies, 3 runs (10 atoms, 96 k-points): from 36 s (bands at 55 k-points) to 44 s (bands at 97 k-points) on 16 vCPUs (AMD EPYC), summing to 2.0 min.", "BoltzTraP2, band interpolation and Boltzmann transport (10 atoms, 6 bands, 227 irreducible k-points): 7 s on 4 vCPUs (AMD EPYC).", "BoltzTraP2, band interpolation and search for valleys (10 atoms, 6 bands, 227 irreducible k-points): 5 s on 4 vCPUs (AMD EPYC).", "Together these used 45 vCPU-minutes."]}}